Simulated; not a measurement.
{"formula": "LiYbSb", "space_group": "Pnma", "property": "electric field gradients and quadrupole couplings", "method": {"name": "r²SCAN", "program": "dft", "known_error": "In our tests on 74 crystals, 83 quadrupole couplings of various elements lay typically 10% from the measured ones, and within 25% four times in five, though small ones can be far off."}, "notes": ["The gradients are for atoms at rest. Vzz is the tensor's principal value of largest size. A coupling is the size of eQVzz/h, for the isotope's tabulated quadrupole moment Q (Stone, IAEA, INDC(NDS)-0833, 2021).", "Spin–orbit coupling is left out, which can move the gradients at and beside Yb and Sb. In our tests it moved some heavy elements' by next to nothing, and Bi's in Bi₂Se₃ by over half.", "The remaining notes are on the crystal's structure and ground state.", "r²SCAN binds trivalent Yb too weakly, by about 0.6 eV for each Yb atom beyond its usual error, and divalent YbCl₂ by 0.4, in our tests against measurement."], "caution": "Some of these results are doubtful; see the notes after them.", "structure": {"cell": {"a": 7.495, "b": 4.609, "c": 8.221}, "sites": [["Li", "4c", 0.1583, 0.25, 0.0741], ["Yb", "4c", 0.009, 0.25, 0.7072], ["Sb", "4c", 0.267, 0.25, 0.4033]], "relaxed_in": "r²SCAN", "starting_structure": "a calculated one from the Materials Project"}, "values": {"sites": {"Li": {"Vzz_1e21_V_per_m2": 0.03}, "Yb": {"Vzz_1e21_V_per_m2": null}, "Sb": {"Vzz_1e21_V_per_m2": 5.07, "asymmetry": 0.41, "Vzz_axis": "at 58° to its shortest bond (to Li)", "isotope": "121Sb", "quadrupole_coupling_size_MHz": 66.6, "highest_NQR_line_MHz": 19.4}}}, "ground_state": {"method": "r²SCAN", "program": "dft", "energy_above_hull_meV_per_atom": 0, "magnetic_order": "none"}, "notes_on_the_results": {"notes": ["In 10²¹ V/m², Vzz comes out as +4.61 (asymmetry 0.48) at Yb. That isn't given as a value, since the f shell may be partly filled, and this calculation can't be relied on for which of its orbitals are filled.", "By Löwdin's projections, Sb's p orbital along the axis of Vzz holds 1.37 electrons, and the two across it 1.39 each on average. These counts move charge from anions to cations, so they compare only between sites with like neighbours, and to about 0.03 electron. In our tests an imbalance of under 0.2 electron followed the gradient poorly.", "At Li, a coarser mesh of k-points may change the gradient by up to a quarter, or by 0.04 × 10²¹ V/m² where it is small.", "At Li the asymmetry comes out as 0.23, and 7Li's coupling and highest NQR line as 0.031 and 0.016 MHz. Only Vzz is given as a value, and it shows only that the gradient is near zero, since in a metal so small a one may be mostly the k-mesh's noise.", "The remaining notes are on the crystal's structure and ground state.", "r²SCAN puts ytterbium's filled 4f states too high, which often closes a gap. In that functional the crystal's electrons nearly fill whole bands, so the real one may well be a semiconductor.", "Spin–orbit coupling takes the ground state's density of states at the Fermi level from 0.26 to 5.15 per eV per atom. So large a change may come from a sharp peak, and is then unreliable."]}, "run_times": {"this_property": ["r²SCAN single point with electric field gradients, 2 runs (12 atoms): 18 s (320 k-points) and 27 s (640 k-points) on 16 vCPUs (AMD EPYC).", "r²SCAN single point (12 atoms, 320 k-points): 21 s on 16 vCPUs (AMD EPYC).", "Together these used 18 vCPU-minutes."]}}